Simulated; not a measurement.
{"formula": "IrCuGa3", "space_group": "C2/m", "property": "orbital make-up of the electronic states", "method": {"name": "r²SCAN, with Löwdin's projections of the states", "program": "our DFT code", "known_error": "In our tests on 61 crystals, our DFT code and VASP agreed within 0.05 eV on a centre and 1 point on a share nine times in ten, but another choice of orbitals often changes a share by 10 to 60% of itself, and typically moves a centre by 0.1 eV, or by 0.3 for an early metal's d and 0.7 for a metal's p."}, "notes": ["Our DFT code projects the states on free atoms' orbitals, made orthogonal by Löwdin's method, and our own script averages over energy, so counts and shares are approximate.", "A shell's centre is the mean energy of the middle 80% of its filled states, over all its element's atoms, and its marks are the means around their 10% and 90% points. Its count includes its share of the bonds, so a formally empty shell has one too.", "Energies are from the Fermi level, and states are counted down to −12 eV, or −17 for Ga 4s and Ga 4p. A shell may have gaps between its marks, so its centre is a mean and needn't be a level. Weight in a distant band can pull a mark far out, and the centre too.", "Densities of states are of both spins, and are converged to about 5%, except beside narrow peaks and in dips. Those at the Fermi level are averaged over about 0.1 eV, so beside a steep edge they take in its tail.", "The rest of the states lies in shells that aren't named, such as most elements' outer s, or in no orbital, as between the atoms. Most metals' empty p shells aren't projected on, so their neighbours' counts and shares take in part of that weight.", "These states are calculated without spin–orbit coupling, which would split Ir 5d."], "values": {"filled_shells": {"Ir 5d": {"electrons_per_atom": 8.1, "centre_eV": -3.12, "lower_mark_eV": -5.9, "upper_mark_eV": -1.1}, "Cu 3d": {"electrons_per_atom": 9.7, "centre_eV": -3.78, "lower_mark_eV": -4.9, "upper_mark_eV": -2.7}, "Ga 4s": {"electrons_per_atom": 1.1, "centre_eV": -7.13, "lower_mark_eV": -10.2, "upper_mark_eV": -2.3}, "Ga 4p": {"electrons_per_atom": 2.2, "centre_eV": -4.16, "lower_mark_eV": -8.7, "upper_mark_eV": -0.9}}, "states_at_the_fermi_level_per_eV_per_atom": 0.24, "mean_states_per_eV_per_atom_in_ranges_from_the_fermi_level": {"−1.5 to 0 eV": 0.42, "−0.3 to 0 eV": 0.29, "0 to 0.3 eV": 0.2, "0 to 1.5 eV": 0.23}, "shares_at_the_fermi_level_percent": {"Ga 4p": 44, "Ir 5d": 26, "Ga 4s": 14, "Cu 3d": 7, "the rest": 8}, "states_at_the_fermi_level_per_eV_per_atom_of_its_element": {"Ir 5d": 0.32, "Cu 3d": 0.083, "Ga 4s": 0.057, "Ga 4p": 0.18}}, "structure": {"cell": {"a": 12.254, "b": 4.238, "c": 7.201, "beta": 124.46}, "sites": [["Ir", "4i", 0.1727, 0, 0.3374], ["Cu", "4i", 0.3191, 0, 0.1527], ["Ga", "4i", 0.0718, 0, 0.9083], ["Ga", "4i", 0.2602, 0, 0.7581], ["Ga", "4i", 0.4337, 0, 0.6052]], "relaxed_in": "r²SCAN", "starting_structure": "a calculated one from the Alexandria database"}, "ground_state": {"method": "r²SCAN", "program": "our DFT code", "energy_above_hull_meV_per_atom": 58, "magnetic_order": "none"}, "notes_on_the_results": {"notes": ["Within 1.5 eV of the Fermi level the density of states, per eV and atom and averaged over about 0.1 eV, is highest (0.54) at the lower end of that range. Within 1.5 eV of the Fermi level it is lowest (0.18) at +0.30 eV."]}, "run_times": {"this_property": ["Our DFT code, r²SCAN single point with density of states (10 atoms, 10×10×10 k-mesh, 18×18×18 k-mesh for the density of states): 2.1 min on 16 vCPUs (AMD EPYC)."]}}